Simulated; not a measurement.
{"formula": "CaCo2(P2O7)2", "space_group": "P1", "property": "electric field gradients and quadrupole couplings", "method": {"name": "r²SCAN+U (U = 2.3 eV on Co)", "program": "dft", "known_error": "In our tests on 74 crystals, none a known magnet or with a U, 83 quadrupole couplings lay typically 10% from the measured ones, but small ones can be far off, and in four salts with nearly degenerate d orbitals Fe's Mössbauer splittings were mostly 1.6 to 3 times too large."}, "notes": ["The gradients are for atoms at rest. Vzz is the tensor's principal value of largest size. A coupling is the size of eQVzz/h, for the isotope's tabulated quadrupole moment Q (Stone, IAEA, INDC(NDS)-0833, 2021). A site's number counts its element's sites in the structure's order.", "The gradients are those of the magnetic state, whose order, uneven filling of the orbitals or slight distortion can give a site a gradient or an asymmetry that the structure's symmetry forbids. Where it makes a site's atoms differ, the largest is given. An NQR line leaves out the hyperfine field of that order, which would split it.", "The remaining notes are on the crystal's structure and ground state.", "In our tests on oxides, the gap in r²SCAN with a U missed measured ones by 0.5 eV on average, and was about as often too wide as too narrow.", "r²SCAN+U can choose the wrong magnetic order, or give one to a crystal that really has none."], "caution": "Some of these results are doubtful; see the notes after them.", "structure": {"cell": {"a": 6.343, "b": 6.25, "c": 6.965, "alpha": 65.37, "beta": 86.14, "gamma": 81.7}, "sites": [["Ca", "1a", -0.0024, 0.0051, -0.005], ["Co", "1a", 0.1528, 0.2802, 0.3055], ["Co", "1a", 0.4518, 0.4329, 0.876], ["P", "1a", 0.2063, 0.6966, 0.4379], ["P", "1a", 0.4184, 0.0103, 0.7303], ["P", "1a", 0.6737, 0.1429, 0.3217], ["P", "1a", 0.9377, 0.563, 0.837], ["O", "1a", 0.0106, 0.6703, 0.597], ["O", "1a", 0.1343, 0.3934, 0.9643], ["O", "1a", 0.1513, 0.597, 0.2827], ["O", "1a", 0.2066, 0.1391, 0.6197], ["O", "1a", 0.201, 0.9625, 0.3012], ["O", "1a", 0.3975, 0.7501, 0.8667], ["O", "1a", 0.406, 0.5758, 0.5629], ["O", "1a", 0.4729, 0.3049, 0.2033], ["O", "1a", 0.4756, 0.1245, 0.8719], ["O", "1a", 0.5978, 0.02, 0.5626], ["O", "1a", 0.7491, 0.9543, 0.2473], ["O", "1a", 0.773, 0.4013, 0.8526], ["O", "1a", 0.8493, 0.2846, 0.3255], ["O", "1a", 0.866, 0.7602, 0.8999]], "relaxed_in": "r²SCAN+U (U = 2.3 eV on Co)", "starting_structure": "a calculated one from the Alexandria database"}, "values": {"sites": {"Ca": {"Vzz_1e21_V_per_m2": -2.98, "asymmetry": 0.97, "isotope": "43Ca", "quadrupole_coupling_size_MHz": 2.94, "highest_NQR_line_MHz": 0.565}, "Co1": {"Vzz_1e21_V_per_m2": 16.7, "asymmetry": 0.48, "Vzz_axis": "at 38° to its shortest bond (to O)", "isotope": "59Co", "quadrupole_coupling_size_MHz": 170, "highest_NQR_line_MHz": 35.6}, "Co2": {"Vzz_1e21_V_per_m2": 17.5, "asymmetry": 0.15, "Vzz_axis": "towards a neighbouring O", "isotope": "59Co", "quadrupole_coupling_size_MHz": 177, "highest_NQR_line_MHz": 37.9}, "P1": {"Vzz_1e21_V_per_m2": 5.4, "asymmetry": 0.57}, "P2": {"Vzz_1e21_V_per_m2": 3.88, "asymmetry": 0.18}, "P3": {"Vzz_1e21_V_per_m2": 6.42, "asymmetry": 0.49}, "P4": {"Vzz_1e21_V_per_m2": 5.42, "asymmetry": 0.96}, "O1": {"Vzz_1e21_V_per_m2": 14.4, "asymmetry": 0.17, "isotope": "17O", "quadrupole_coupling_size_MHz": 8.92, "highest_NQR_line_MHz": 2.66}, "O2": {"Vzz_1e21_V_per_m2": 7.75, "asymmetry": 0.62, "isotope": "17O", "quadrupole_coupling_size_MHz": 4.8, "highest_NQR_line_MHz": 1.35}, "O3": {"Vzz_1e21_V_per_m2": 9.31, "asymmetry": 0.51, "isotope": "17O", "quadrupole_coupling_size_MHz": 5.76, "highest_NQR_line_MHz": 1.65}, "O4": {"Vzz_1e21_V_per_m2": 8.58, "asymmetry": 0.67, "isotope": "17O", "quadrupole_coupling_size_MHz": 5.31, "highest_NQR_line_MHz": 1.48}, "O5": {"Vzz_1e21_V_per_m2": 9.91, "asymmetry": 0.2, "isotope": "17O", "quadrupole_coupling_size_MHz": 6.14, "highest_NQR_line_MHz": 1.83}, "O6": {"Vzz_1e21_V_per_m2": 10.1, "asymmetry": 0.28, "isotope": "17O", "quadrupole_coupling_size_MHz": 6.23, "highest_NQR_line_MHz": 1.84}, "O7": {"Vzz_1e21_V_per_m2": 9.28, "asymmetry": 0.24, "isotope": "17O", "quadrupole_coupling_size_MHz": 5.75, "highest_NQR_line_MHz": 1.7}, "O8": {"Vzz_1e21_V_per_m2": 8.65, "asymmetry": 0.87, "isotope": "17O", "quadrupole_coupling_size_MHz": 5.35, "highest_NQR_line_MHz": 1.45}, "O9": {"Vzz_1e21_V_per_m2": 9.82, "asymmetry": 0.11, "isotope": "17O", "quadrupole_coupling_size_MHz": 6.08, "highest_NQR_line_MHz": 1.82}, "O10": {"Vzz_1e21_V_per_m2": 14.6, "asymmetry": 0.17, "isotope": "17O", "quadrupole_coupling_size_MHz": 9.05, "highest_NQR_line_MHz": 2.7}, "O11": {"Vzz_1e21_V_per_m2": 7.53, "asymmetry": 0.22, "isotope": "17O", "quadrupole_coupling_size_MHz": 4.66, "highest_NQR_line_MHz": 1.38}, "O12": {"Vzz_1e21_V_per_m2": 9.01, "asymmetry": 0.61, "isotope": "17O", "quadrupole_coupling_size_MHz": 5.58, "highest_NQR_line_MHz": 1.58}, "O13": {"Vzz_1e21_V_per_m2": 9.7, "asymmetry": 0.44, "isotope": "17O", "quadrupole_coupling_size_MHz": 6.0, "highest_NQR_line_MHz": 1.74}, "O14": {"Vzz_1e21_V_per_m2": 7.9, "asymmetry": 0.14, "isotope": "17O", "quadrupole_coupling_size_MHz": 4.89, "highest_NQR_line_MHz": 1.46}}}, "ground_state": {"method": "r²SCAN+U", "program": "dft", "energy_above_hull_meV_per_atom": 49, "magnetic_order": "antiferromagnetic", "kind_of_order_is_decided_in_this_method": false}, "notes_on_the_results": {"notes": ["By Löwdin's projections, Co1's d orbitals hold 6.82 electrons, and dxy + dx²−y² − (dxz + dyz)/2 − dz² is +0.64, with z along the axis of Vzz; Co2's d orbitals hold 6.78 electrons, and dxy + dx²−y² − (dxz + dyz)/2 − dz² is +0.71, with z along the axis of Vzz. These counts move charge from anions to cations, so they compare only between sites with like neighbours, and to about 0.03 electron. A positive imbalance makes Vzz more positive, but uneven p orbitals, which aren't counted, often outweigh it.", "Where the asymmetry is near 1, Vzz's sign and axis say little.", "The remaining notes are on the crystal's structure and ground state.", "The electrons with a U may settle in several states, and this is the lowest that a search found in this cell."]}, "run_times": {"this_property": ["r²SCAN+U single point with electric field gradients (42 atoms, 90 k-points, spin-polarised): 1.9 min on 16 vCPUs (AMD EPYC).", "r²SCAN+U single point (42 atoms, 90 k-points, spin-polarised): 2.6 min on 16 vCPUs (AMD EPYC).", "Together these used 71 vCPU-minutes."]}}